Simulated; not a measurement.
{"formula": "SrCo4Zn8", "space_group": "I4/mmm", "property": "magnetocrystalline anisotropy and orbital moments", "method": {"name": "r²SCAN with spin–orbit coupling, in the projected form, by second variation, summed by tetrahedra, without the spins' canting", "program": "dft", "known_error": "On 20 ferromagnetic metals in our tests, given their measured structures and orders, it had the measured easy direction for 16 and the anisotropy constant within a factor of two for 10, but another order can reverse its sign. r²SCAN has no unique form for spins that can tilt. On 60 random magnets with small cells, in the DFT code but with smearing, older PAW data and coarser k-meshes, the spin–orbit part in its multicollinear form, which we trust less, differed from the projected form's by a median of 21%, and had the other sign for 6."}, "notes": ["The anisotropy field is 2K/M, the magnetic hardness is √(K/μ₀M²), and the bound on the energy product is for a coercivity as large as that field.", "The anisotropy is for 0 K, and includes the dipolar energy. We haven't tested the orbital moments against measurements.", "An element's sites are numbered as they come in the structure.", "The remaining notes are on the crystal's structure and ground state.", "r²SCAN puts the magnetic metals Cr, Fe and Co too low in energy beside many of their compounds, so one that has been made can seem unstable, most of all where that element is among its competing phases.", "r²SCAN can give a metal moments that are too large, or that the real one lacks, and can choose the wrong order."], "caution": "The crystal's structure or ground state is in some doubt; see the notes after the results.", "values": {"anisotropy_constant_MJ_per_m3": 0.27, "anisotropy_energy_meV_per_magnetic_atom": 0.08, "easy_axis": "c", "direction_is_clear_of_the_k_point_error": true, "anisotropy_field_T": 2.0, "magnetic_hardness_parameter": 1.75, "bound_on_the_energy_product_kJ_per_m3": 22, "spin_magnetisation_T": 0.33, "orbital_moments_μB": {"spins along c": {"Sr": -0.001, "Co": 0.069, "Zn1": -0.003}, "spins along a": {"Sr": -0.002, "Co": 0.075, "Zn1": -0.001}}}, "structure": {"cell": {"a": 8.8, "c": 4.887}, "sites": [["Sr", "2a", 0, 0, 0], ["Co", "8f", 0.25, 0.25, 0.25], ["Zn", "8i", 0.3406, 0, 0], ["Zn", "8j", 0.2632, 0.5, 0]], "relaxed_in": "r²SCAN", "starting_structure": "a guess, made by putting other elements into a known structure and scaling its cell"}, "ground_state": {"method": "r²SCAN", "program": "dft", "energy_above_hull_meV_per_atom": 79, "magnetic_order": "ferromagnetic", "kind_of_order_is_decided_in_this_method": false}, "notes_on_the_results": {"notes": ["Spin–orbit coupling is added to the collinear state by second variation. In r²SCAN the spin moments within atomic spheres are Co 1.53 μB.", "The easy axis is c. Spins at right angles to it, along a, cost 0.080 meV per magnetic atom more, so K = 0.270 MJ/m³, to within about 0.007 from the k-points and how they are summed.", "In meV per magnetic atom, the energy along a less that along c is made of +0.058 from spin–orbit coupling in second variation with smearing, +0.001 from removing the smearing and +0.021 from the dipolar fields between the atoms (without a sample's shape). Half the change in each element's spin–orbit energy is Sr −0.006, Co +0.008, Zn +0.051. That splits what two elements cause together equally between them, and would add up to the first part if second order were exact.", "Orbital moments are means over a site's atoms, projected on orthogonalised (Löwdin) atomic orbitals, in second variation, and positive where parallel to the atom's spin.", "The dipolar part is summed over the spin density of the run without spin–orbit coupling. It leaves out each atom's field on itself, taking an atom to be all the points that lie nearest to it. With touching spheres as the atoms, it would be +0.020 meV per magnetic atom, in place of +0.021.", "In its projected form, r²SCAN sees the spin density only along the direction that is being tested, so a tilt of the spins away from that direction has no exchange field. Symmetry lets the spins cant when they lie along some of these directions. The projected form leaves out the energy of that canting, which can exceed the whole anisotropy, and reverse its sign.", "The finest k-mesh has 2,880 points. The directions' energies are summed on it by tetrahedra, which have no smearing but converge more slowly with the k-mesh. The density, the spin and orbital moments and the elements' shares have a Gaussian smearing of 0.1 eV. The PAW data and the cutoff, of 561 eV, are the defaults of the DFT code.", "The remaining notes are on the crystal's structure and ground state.", "The magnetic order is undecided, since the lowest states are too close to rank with confidence."]}, "run_times": {"this_property": ["r²SCAN single point (13 atoms, 360 k-points, spin-polarised): 38 s on 4 vCPUs (Intel Xeon).", "NumPy and SciPy, dipolar sum over the spin density: 8 s on 4 vCPUs (Intel Xeon).", "r²SCAN single point with force-theorem magnetic anisotropy, continued from the converged state (13 atoms, 360 k-points, 2,880-point k-mesh for the non-self-consistent bands, spin-polarised): 6.3 min on 4 vCPUs (Intel Xeon).", "Together these used 28 vCPU-minutes."]}}